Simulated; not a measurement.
{"formula": "Sc2TiRu5Si2", "space_group": "P4/mbm", "property": "electric field gradients and quadrupole couplings", "method": {"name": "r²SCAN", "program": "dft", "known_error": "In our tests on 74 crystals, 83 quadrupole couplings of various elements lay typically 10% from the measured ones, and within 25% four times in five, though small ones can be far off."}, "notes": ["The gradients are for atoms at rest. Vzz is the tensor's principal value of largest size. A coupling is the size of eQVzz/h, for the isotope's tabulated quadrupole moment Q (Stone, IAEA, INDC(NDS)-0833, 2021). A site's number counts its element's sites in the structure's order."], "caution": "Some of these results are doubtful; see the notes after them.", "structure": {"cell": {"a": 9.727, "c": 3.164}, "sites": [["Sc", "4g", 0.172, 0.672, 0], ["Ti", "2a", 0, 0, 0], ["Ru", "2c", 0, 0.5, 0.5], ["Ru", "8j", 0.0688, 0.2049, 0.5], ["Si", "4g", 0.371, 0.871, 0]], "relaxed_in": "r²SCAN", "starting_structure": "a calculated one from the Alexandria database"}, "values": {"sites": {"Sc": {"Vzz_1e21_V_per_m2": -2.48, "asymmetry": 0.78, "Vzz_axis": "at right angles to c (towards a neighbouring Si)", "isotope": "45Sc", "quadrupole_coupling_size_MHz": 13.2, "highest_NQR_line_MHz": 2.64}, "Ti": {"Vzz_1e21_V_per_m2": -0.89, "asymmetry": 0.0, "isotope": "49Ti", "quadrupole_coupling_size_MHz": 5.32, "highest_NQR_line_MHz": 1.14}, "Ru1": {"Vzz_1e21_V_per_m2": 6.78, "asymmetry": 0.46, "isotope": "101Ru", "quadrupole_coupling_size_MHz": 75.4, "highest_NQR_line_MHz": 21.8}, "Ru2": {"Vzz_1e21_V_per_m2": -3.96, "asymmetry": 0.46, "isotope": "101Ru", "quadrupole_coupling_size_MHz": 44.0, "highest_NQR_line_MHz": 12.7}, "Si": {"Vzz_1e21_V_per_m2": 0.27, "asymmetry": 0.46}}}, "ground_state": {"method": "r²SCAN", "program": "dft", "energy_above_hull_meV_per_atom": 37, "magnetic_order": "none"}, "notes_on_the_results": {"notes": ["At Ti, Ru1, Ru2 and Si, a coarser mesh of k-points may change the gradient by up to a quarter, or by 0.04 × 10²¹ V/m² where it is small."]}, "run_times": {"this_property": ["r²SCAN single point with electric field gradients, 2 runs (20 atoms): 12 s (288 k-points) and 30 s (640 k-points) on 16 vCPUs."]}}